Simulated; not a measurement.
{"material": "amorphous Sb₃₇Te₅₄Se₉", "family": "selector and phase-change alloys", "design": {"base": "Te", "second": "Se", "second_percent": 9, "third": "Sb", "third_percent": 37, "fourth": null, "fourth_percent": 0}, "nominal_atomic_percent": {"Sb": 37.0, "Se": 9.0, "Te": 54.0}, "method": "One cell of this glass, which learned potentials quenched from the melt and DFT then relaxed. One cell's values scatter about the glass's. The melts were cooled under a load, which was chosen to bring six trial glasses near their measured densities. So fast a quench leaves more disorder than a real glass has, and the composition may really crystallise or unmix. VASP then calculated the cells in r²SCAN+rVV10 at one k-point, without spin. A cell counts as relaxed if no force is over 0.15 eV/Å. A learned potential proposes how the ions follow a strain or a field, and directions in which it slides are pinned. That can leave one cell's modulus a fifth too high. The moduli are Voigt's averages, an upper bound. Neighbours are counted within 0.4 Å of the sum of their covalent radii but not across four-membered rings, and their means are over the atoms. The mean bond length averages each kind of bond's median. The formation energy is from the elements' crystals and molecules, whose runs had their own cutoff and k-meshes, with no correction. The electrons' responses are plain r²SCAN's. The spectrum is of independent electrons on a finer mesh, with the empty bands raised by HSE06's shift. Tauc's line is fitted where α is 100,000 to 400,000 per cm. The index is at 1550 nm, from that spectrum alone. The index leaves out the defects' absorption, below the Tauc gap or under 0.25 eV in r²SCAN. A nearly gapless cell's index can be a fifth from the others'.", "check_against_measurements": {"summary": "Against measurements on chalcogenide films and glasses, this method's mean error, and its root-mean-square error in a change, were: density 3% low and 4% (32 cases, and 1 with no value); Young's modulus 14% low and 20% (32 cases); index 7% high and 11% (18 cases); dielectric constant κ 4% high and 24% (8 cases, and 2 with no value); Tauc gap 22% low and 29% (27 cases). Over amorphous materials of all sorts, they were 1% high and 2% for 50 bond lengths, and 1% high and 13% for 53 coordination numbers. Between like materials the Tauc gap did no better than predicting no change. There were too few cases to judge dielectric constant κ. No formation energy or thermal conductivity was compared.", "properties": {"density": {"bar": "met", "least_change_taken_as_resolved": "10%"}, "Young's modulus": {"bar": "missed, with an error in a change of 20%, against a bar of 13% and 44% for predicting no change", "least_change_taken_as_resolved": "22%"}, "refractive index": {"bar": "missed, with an error in a change of 11%, against a bar of 3.5% and 22% for predicting no change", "least_change_taken_as_resolved": "13%"}, "mean bond length": {"bar": "missed, with an error in a change of 2.7% among films, against a bar of 2% and 22% for predicting no change", "least_change_taken_as_resolved": "4%"}, "mean coordination number": {"bar": "missed, with an error in a change of 13% (15% among films), against a bar of 10% and 69% for predicting no change", "least_change_taken_as_resolved": "17%"}}, "failed": {"Tauc gap, between like materials": "an error in a change of 29%, against a bar of 9% and 24% for predicting no change"}}, "atoms_in_the_cell": {"Sb": 36, "Se": 9, "Te": 53}, "density_g_per_cm3": 5.827, "youngs_modulus_gpa": 22.867, "mean_coordination": 2.714, "mean_bond_length_angstrom": 2.89, "formation_energy_ev_per_atom": -0.017, "refractive_index": 5.118, "tauc_gap_ev": 0.564, "bulk_modulus_gpa": 17.126, "shear_modulus_gpa": 8.95, "hse06_gap_between_levels_at_gamma_ev": 0.262, "failures": ["It gave no response to a field. Its gap in r²SCAN is under 0.25 eV, which is too narrow for a finite field."], "structure_from_the_learned_potential": {"cubic_cell_side_angstrom": 14.849, "positions_angstrom": {"Sb": [[1.725, 10.007, 8.678], [0.701, 8.723, 4.803], [13.977, 2.178, 11.309], [3.621, 5.738, 4.376], [1.722, 2.321, 7.131], [7.638, 6.117, 3.453], [7.124, 1.642, 7.762], [6.98, 8.506, 10.392], [8.299, 0.729, 12.324], [2.536, 6.676, 13.096], [8.123, 14.66, 1.293], [11.093, 14.644, 3.954], [11.495, 5.228, 14.126], [10.974, 9.936, 8.847], [7.983, 4.122, 11.129], [3.408, 10.777, 14.753], [6.955, 11.66, 13.291], [4.828, 4.588, 8.72], [13.657, 12.497, 2.463], [4.678, 12.373, 3.198], [0.002, 9.986, 12.318], [11.037, 6.653, 5.83], [8.472, 7.716, 13.279], [7.601, 12.788, 9.202], [11.688, 2.711, 7.51], [10.836, 9.404, 13.872], [1.591, 12.804, 6.52], [11.785, 10.615, 4.962], [7.992, 9.496, 5.842], [14.844, 4.365, 5.74], [11.965, 0.313, 14.396], [8.498, 14.067, 5.34], [0.65, 13.893, 14.268], [5.615, 4.434, 14.644], [0.017, 5.829, 1.799], [3.797, 11.356, 10.346]], "Se": [[9.643, 11.392, 6.986], [10.962, 12.57, 2.373], [6.918, 1.428, 14.48], [13.799, 6.766, 4.16], [4.238, 6.604, 0.234], [1.147, 8.493, 14.34], [2.23, 12.001, 12.488], [13.807, 14.58, 12.195], [13.572, 9.941, 3.0]], "Te": [[9.4, 13.253, 13.566], [1.835, 6.616, 6.68], [13.817, 5.588, 12.402], [5.644, 4.073, 2.687], [1.436, 3.787, 3.253], [3.181, 0.642, 13.306], [1.947, 12.31, 1.834], [7.259, 1.24, 3.788], [2.472, 7.985, 2.738], [9.44, 4.405, 4.753], [5.923, 13.749, 11.275], [1.492, 0.088, 4.659], [3.22, 2.443, 0.485], [10.942, 2.328, 12.647], [13.048, 9.026, 6.992], [7.793, 9.912, 0.723], [11.933, 7.593, 0.844], [6.024, 6.909, 5.683], [9.093, 7.606, 7.788], [5.37, 9.407, 2.068], [12.551, 4.147, 1.717], [4.842, 9.324, 12.139], [8.121, 4.317, 8.308], [1.898, 4.401, 9.249], [12.704, 5.254, 8.054], [8.89, 10.504, 11.123], [2.046, 2.021, 10.998], [9.284, 0.304, 9.065], [4.296, 3.205, 6.117], [3.978, 8.059, 8.1], [3.414, 10.969, 5.446], [5.121, 13.117, 0.154], [5.334, 2.016, 9.922], [14.726, 12.121, 10.009], [13.18, 13.146, 5.492], [13.399, 11.814, 14.39], [8.421, 5.536, 0.202], [12.349, 8.634, 11.607], [12.858, 2.413, 4.957], [5.63, 5.599, 11.571], [4.315, 0.347, 4.09], [13.785, 1.159, 8.643], [9.968, 6.158, 11.246], [10.261, 1.628, 1.636], [5.9, 10.213, 8.317], [5.727, 13.662, 7.073], [9.737, 8.54, 3.761], [14.273, 1.136, 1.004], [0.98, 4.347, 13.96], [12.19, 12.569, 9.071], [3.305, 14.071, 8.452], [0.717, 7.971, 10.257], [7.621, 11.976, 3.736]]}}, "structure_relaxed_by_dft": {"cubic_cell_side_angstrom": 15.006, "positions_angstrom": {"Sb": [[1.826, 10.141, 8.787], [0.8, 8.704, 4.92], [13.787, 2.276, 11.662], [3.637, 5.694, 4.526], [1.679, 2.315, 7.365], [7.771, 6.369, 3.364], [7.103, 1.72, 7.794], [7.145, 8.598, 10.345], [8.297, 0.617, 12.467], [2.667, 6.914, 13.098], [8.108, 14.796, 1.315], [11.152, 14.834, 3.987], [11.648, 5.267, 14.527], [11.125, 10.017, 8.841], [8.0, 4.139, 11.244], [3.421, 10.985, 14.647], [7.09, 11.679, 13.32], [4.886, 4.628, 8.869], [13.862, 12.616, 2.414], [4.649, 12.57, 3.013], [0.015, 9.976, 12.372], [11.203, 6.794, 5.868], [8.588, 7.571, 13.541], [7.774, 12.971, 9.212], [11.655, 2.929, 7.627], [10.901, 9.327, 14.094], [1.645, 12.592, 6.495], [11.989, 10.832, 5.09], [8.139, 9.601, 5.952], [14.966, 4.347, 5.973], [12.144, 0.161, 14.521], [8.467, 14.247, 5.252], [0.713, 14.067, 14.304], [5.509, 4.409, 14.833], [0.046, 5.84, 2.007], [3.937, 11.381, 10.453]], "Se": [[9.796, 11.527, 7.078], [11.168, 12.689, 2.536], [7.027, 1.473, 14.648], [14.0, 6.839, 4.255], [4.196, 6.638, 0.21], [1.166, 8.652, 14.398], [2.266, 12.178, 12.378], [13.858, 14.686, 12.293], [13.814, 10.115, 3.194]], "Te": [[9.507, 13.378, 13.737], [1.892, 6.612, 6.874], [13.957, 5.392, 12.157], [5.785, 4.302, 2.706], [1.409, 3.744, 3.471], [3.385, 0.93, 13.339], [1.95, 12.397, 1.7], [7.159, 1.225, 3.738], [2.461, 7.938, 2.779], [9.514, 4.651, 4.792], [6.073, 13.837, 11.343], [1.397, 14.88, 4.819], [3.251, 2.638, 0.446], [11.015, 2.288, 12.912], [13.241, 9.139, 7.055], [7.793, 10.037, 0.762], [12.21, 7.677, 0.925], [6.103, 7.107, 5.599], [9.302, 7.761, 7.917], [5.303, 9.618, 1.89], [12.704, 4.068, 1.88], [5.028, 9.381, 12.303], [8.013, 4.459, 8.411], [1.882, 4.355, 9.465], [12.769, 5.427, 8.205], [9.041, 10.504, 11.282], [1.777, 2.003, 11.195], [9.324, 0.455, 9.091], [4.234, 3.134, 6.198], [4.044, 8.261, 7.982], [3.625, 11.026, 5.255], [5.158, 13.31, 14.897], [5.307, 2.02, 9.953], [0.132, 12.475, 10.031], [13.105, 13.506, 6.3], [13.629, 12.009, 14.663], [8.792, 5.376, 0.293], [12.501, 8.575, 11.861], [13.001, 2.462, 5.154], [5.651, 5.672, 11.626], [4.16, 0.256, 4.204], [13.744, 1.48, 8.929], [9.998, 6.165, 11.401], [10.365, 1.511, 1.701], [6.095, 10.375, 8.374], [5.796, 13.828, 7.184], [10.012, 8.761, 3.877], [14.493, 1.131, 0.864], [1.001, 4.621, 13.882], [12.569, 12.795, 8.951], [3.263, 13.955, 8.494], [0.779, 8.067, 10.36], [7.579, 12.027, 3.851]]}}, "run_times": ["melt and quench on a learned NEP in LAMMPS, and an anneal on PET-MAD-S 1.6, 6 runs (98 to 102 atoms): 962 to 2,204 s each on 4 vCPUs (AMD EPYC).", "r²SCAN+rVV10 relaxation in VASP, 6 runs (98 to 102 atoms): 998 to 1,869 s each on 16 vCPUs (AMD EPYC, Intel Xeon).", "r²SCAN response to a field in VASP, with no result, 3 runs: 83 to 117 s each on 16 vCPUs (AMD EPYC, Intel Xeon).", "r²SCAN+rVV10 elastic constants in VASP, 5 runs (98 to 102 atoms): 1,213 to 1,509 s each on 16 vCPUs (AMD EPYC, Intel Xeon).", "HSE06 levels in VASP, 4 runs (98 to 102 atoms): 176 to 261 s each on 16 vCPUs (AMD EPYC, Intel Xeon).", "r²SCAN optical spectrum in VASP, 4 runs (98 to 102 atoms): 735 to 1,293 s each on 16 vCPUs (AMD EPYC).", "r²SCAN response to a field in VASP (102 atoms): 3,076 s on 16 vCPUs (AMD EPYC).", "r²SCAN+rVV10 force constants in VASP (102 atoms): 1,057 s on 16 vCPUs (Intel Xeon).", "r²SCAN+rVV10 elastic constants in VASP, with no result: 1,032 s on 16 vCPUs (AMD EPYC)."]}